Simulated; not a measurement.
{"formula": "Ir2AuSi4", "space_group": "R-3m", "property": "Mössbauer parameters", "of": {"nucleus": "197Au"}, "method": {"name": "r²SCAN", "program": "dft", "known_error": "Those of linear gold(I) were 11 to 38% too small, and those of square-planar gold(III) up to 1.9 mm/s off, most of all where the measured one is near zero."}, "notes": ["Spin–orbit coupling is left out, which can move the gradients at and beside Ir and Au. In our tests it moved some heavy elements' by next to nothing, and Bi's in Bi₂Se₃ by over half."], "structure": {"cell": {"a": 3.856, "c": 26.177}, "sites": [["Ir", "6c", 0, 0, 0.1025], ["Au", "3a", 0, 0, 0], ["Si", "6c", 0, 0, 0.1948], ["Si", "6c", 0, 0, 0.3945]], "relaxed_in": "r²SCAN", "starting_structure": "a guess, made by putting other elements into a known structure and scaling its cell"}, "values": {"sites": {"Au": {"isomer_shift_mm_per_s": null, "quadrupole_splitting_mm_per_s": -3.38, "Vzz_1e21_V_per_m2": -31.9, "asymmetry": 0, "Vzz_axis": "along c (towards a neighbouring Ir)"}}}, "ground_state": {"method": "r²SCAN", "program": "dft", "energy_above_hull_meV_per_atom": 130, "magnetic_order": "none"}, "notes_on_the_results": {"notes": ["The parameters are for atoms at rest. Velocities are for the γ ray of 77.3 keV. The splitting has the sign of eQVzz, for the ground level's tabulated quadrupole moment Q of +547 mb (Stone, IAEA, INDC(NDS)-0833, 2021).", "At Au the isomer shift comes out as +2.06 mm/s.", "By Löwdin's projections in the DFT code, Au's d orbitals hold 9.53 electrons, and dxy + dx²−y² − (dxz + dyz)/2 − dz² is +0.06, with z along the axis of Vzz. These counts move charge from anions to cations, so they compare only between sites with like neighbours, and to about 0.03 electron. A positive imbalance makes Vzz more positive, but uneven p orbitals, which aren't counted, often outweigh it.", "The isomer shift is against a source in Pt, from the density at the nucleus by a straight line that is fitted to the measured shifts of 12 sites. It misses those by nearly a fifth of their range, so the shift isn't given as a value."]}, "run_times": {"this_property": ["r²SCAN single point with electric field gradients (7 atoms, 4,624 k-points): 1.8 min on 4 vCPUs (Intel Xeon).", "r²SCAN single point with electric field gradients on a coarser k-mesh as a check (7 atoms, 2,000 k-points): 15 s on 4 vCPUs (Intel Xeon).", "r²SCAN single point (7 atoms, 968 k-points): 13 s on 4 vCPUs (AMD EPYC).", "Together these used 9.1 vCPU-minutes."]}}